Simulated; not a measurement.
{"formula": "Ca2Rh3Si", "space_group": "P6_3/mmc", "property": "plasma frequency and Fermi velocity", "method": {"name": "r²SCAN", "program": "The DFT code and BoltzTraP2 26.3.1", "known_error": "In our tests on 28 metals, its plasma frequencies missed the measured ones by 13% in the median and were mostly too high, most of all in the magnets Fe and FeSn, at 1.7 and 2.6 times the measured."}, "notes": ["BoltzTraP2 interpolated the bands from 3744 irreducible k-points. The sums over the Fermi surface are at 300 K, without spin–orbit coupling. The plasma frequency is Drude's, unscreened. All electrons are taken to have one mean free path λ, which isn't calculated. Correlations that make electrons heavier are left out."], "values": {"plasma_frequency_eV": 3.91, "rms_fermi_velocity_1e5_m_per_s": 3.81, "resistivity_times_mean_free_path_1e-16_ohm_m2": 13.4, "lowest_plasma_frequency_eV": 3.08, "highest_plasma_frequency_eV": 5.17, "resistivity_times_mean_free_path_along_best_axis_1e-16_ohm_m2": 8.18, "resistivity_times_mean_free_path_along_worst_axis_1e-16_ohm_m2": 19.8}, "structure": {"cell": {"a": 5.533, "c": 7.737}, "sites": [["Ca", "4f", "1/3", "2/3", 0.0654], ["Rh", "6h", 0.8336, 0.6672, 0.25], ["Si", "2a", 0, 0, 0]], "relaxed_in": "r²SCAN", "starting_structure": "a calculated one from the Alexandria database"}, "ground_state": {"method": "r²SCAN", "program": "dft", "energy_above_hull_meV_per_atom": 68, "magnetic_order": "none"}, "notes_on_the_results": {"notes": ["The plasma frequency is 3.08 eV in the ab plane and 5.17 along c, with a root mean square of 3.91. On their own k-mesh, these sums have 0.69 states per eV and atom at the Fermi level.", "The resistivity times λ is 19.8 × 10⁻¹⁶ Ω m² in the ab plane and 8.18 along c, with a harmonic mean of 13.4.", "The remaining notes are on the crystal's structure and ground state.", "The crystal lies 68 meV per atom above another structure of this formula, one from OQMD in space group R-3m."]}, "run_times": {"this_property": ["r²SCAN single point with band energies (12 atoms, 245 k-points, bands at 48 k-points): 20 s on 4 vCPUs (Intel Xeon).", "r²SCAN single point with band energies, 14 runs (12 atoms, 245 k-points): from 10 s (bands at 231 k-points) to 27 s (bands at 936 k-points) on 16 vCPUs, summing to 4.8 min.", "BoltzTraP2, band interpolation and Boltzmann transport, 5 runs (12 atoms, 7 bands): from 4 s (48 irreducible k-points) to 25 s (1,404 irreducible k-points) on 4 vCPUs (AMD EPYC), summing to 45 s.", "BoltzTraP2, band interpolation and Boltzmann transport (12 atoms, 7 bands, 3,744 irreducible k-points): 78 s on 32 vCPUs (Intel Xeon).", "Together these used 2.0 vCPU-hours."]}}